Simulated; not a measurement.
{"formula": "Sc6MnGa2", "space_group": "P-62m", "property": "plasma frequency and Fermi velocity", "method": {"name": "r²SCAN", "program": "The DFT code and BoltzTraP2 26.3.1", "known_error": "In our tests on 28 metals, its plasma frequencies missed the measured ones by 13% in the median and were mostly too high, most of all in the magnets Fe and FeSn, at 1.7 and 2.6 times the measured."}, "notes": ["BoltzTraP2 interpolated the bands from 120 irreducible k-points. The sums over the Fermi surface are at 300 K, without spin–orbit coupling. The plasma frequency is Drude's, unscreened. All electrons are taken to have one mean free path λ, which isn't calculated. Correlations that make electrons heavier are left out.", "These are the figures of the magnetic order that is given, and can change much with that order.", "The remaining notes are on the crystal's structure and ground state.", "r²SCAN can give a metal moments that are too large, or that the real one lacks, and can choose the wrong order."], "caution": "Some of these results are doubtful; see the notes after them.", "structure": {"cell": {"a": 7.847, "c": 3.567}, "sites": [["Sc", "3f", 0.3972, 0, 0], ["Sc", "3g", 0.7383, 0, 0.5], ["Mn", "1a", 0, 0, 0], ["Ga", "2d", "1/3", "2/3", 0.5]], "relaxed_in": "r²SCAN", "starting_structure": "a calculated one from the Alexandria database"}, "values": {"plasma_frequency_eV": 2.69, "rms_fermi_velocity_1e5_m_per_s": 3.14, "resistivity_times_mean_free_path_1e-16_ohm_m2": 24.2, "lowest_plasma_frequency_eV": 1.09, "highest_plasma_frequency_eV": 4.39, "resistivity_times_mean_free_path_along_best_axis_1e-16_ohm_m2": 9.7, "resistivity_times_mean_free_path_along_worst_axis_1e-16_ohm_m2": 95.6, "spin_polarisation_of_current_percent": 6}, "ground_state": {"method": "r²SCAN", "program": "dft", "energy_above_hull_meV_per_atom": 34, "magnetic_order": "ferrimagnetic"}, "notes_on_the_results": {"notes": ["The plasma frequency is 1.09 eV in the ab plane and 4.39 along c, with a root mean square of 2.69.", "The resistivity times λ is 95.6 × 10⁻¹⁶ Ω m² in the ab plane and 9.70 along c, with a harmonic mean of 24.2.", "The mean plasma frequency is 1.95 eV for the majority spin and 1.84 eV for the minority spin, which add in squares. In these sums the two spins have 0.12 and 0.47 states per eV and atom, with root-mean-square velocities of 5.11 and 2.41 × 10⁵ m/s. With one relaxation time, the current's spin polarisation is 6%, in favour of the majority spin.", "Its free electrons move almost only along one direction. Such a metal often opens a gap by a Peierls distortion, which needs a larger cell or less symmetry than the relaxation allows."]}, "run_times": {"this_property": ["r²SCAN single point with band energies, 3 runs (9 atoms, 686 k-points, spin-polarised): from 21 s (bands at 49 k-points) to 43 s (bands at 320 k-points) on 16 vCPUs (AMD EPYC), summing to 96 s.", "BoltzTraP2, band interpolation and Boltzmann transport, 2 runs (9 atoms, 15 bands): 4 s (120 irreducible k-points) and 5 s (49 irreducible k-points) on 4 vCPUs (AMD EPYC).", "Together these used 26 vCPU-minutes."]}}